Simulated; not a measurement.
{"formula": "Ba2Ga4Al", "space_group": "P2_1/m", "property": "relaxed structure and formation energy", "method": {"name": "r²SCAN", "program": "dft", "known_error": "On alloys and other crystals with few anions or none in our tests, it missed measured formation enthalpies by 0.05 eV per atom and volumes by 1.5% on average. Its competing phases and elements may have used any of our builds. Put on one zero, their energies agreed within 0.13 meV per atom in nine of ten, but about one magnetic run in fifty ended in another state."}, "notes": ["A learned potential took the relaxation's first steps, and DFT finished it. No distortion of lower symmetry was looked for, except any that an order of spins or orbitals brings, so the crystal may be unstable against one.", "The hull is built from a list of measured and predicted phases of these elements, in the same method. Most of those were relaxed by a learned potential and then loosely by DFT, which in a few left the potential's cell as it was.", "The states at the Fermi level are averaged over about 0.1 eV.", "A label such as Ba1 counts that element's sites, in the structure's order.", "The formation energy is relative to bcc Ba, α-Ga and fcc Al.", "Our list of phases has no other structure of this formula, so none was compared."], "values": {"formation_energy_eV_per_atom": -0.411, "energy_above_hull_meV_per_atom": 116, "cohesive_energy_eV_per_atom": 3.13, "band_gap_eV": 0.0, "states_at_fermi_level_per_eV_per_atom": 0.38, "unenhanced_sommerfeld_coefficient_mJ_per_K2_per_mol_of_atoms": 0.89, "density_g_per_cm3": 5.36, "volume_Å3_per_atom": 25.67, "magnetic_order": "none", "dimensions_of_bonding": 3, "is_polar": false, "nearest_neighbours_Å": {"Ga–Ga": 2.58, "Ga–Al": 2.67, "Ba–Ga": 3.27}, "neighbours": {"Ba1": "11 Ga at 3.27 to 3.64 Å, 3 Al (1 at 3.35 and 2 at 3.86 Å) and 1 Ba at 3.72 Å", "Ba2": "9 Ga (7 at 3.29 to 3.39 and 2 at 3.83 Å), 4 Al (1 at 3.53, 1 at 3.66 and 2 at 3.92 Å) and 1 Ba at 3.72 Å", "Ga1": "2 Ga at 2.58 Å, 1 Al at 2.67 Å and 5 Ba at 3.27 to 3.39 Å", "Ga2": "4 Ga (2 at 2.75 and 2 at 2.94 Å), 1 Al at 2.90 Å and 5 Ba at 3.38 to 3.64 Å", "Ga3": "4 Ga at 2.58 to 2.94 Å, 1 Al at 2.77 Å and 5 Ba at 3.29 to 3.83 Å [2 more Ga at 3.75 to 3.83 Å]", "Al": "4 Ga (1 at 2.67, 2 at 2.77 and 1 at 2.90 Å) and 7 Ba at 3.35 to 3.92 Å"}, "lowest_mixture_of_other_formulas": [{"formula": "BaGa2", "space_group": "P6/mmm", "share_of_atoms": 0.643, "formation_energy_eV_per_atom": -0.577, "structure_is_from": "the Materials Project"}, {"formula": "BaGa2Al2", "space_group": "I4/mmm", "share_of_atoms": 0.357, "formation_energy_eV_per_atom": -0.438, "structure_is_from": "the Materials Project"}], "energy_above_that_mixture_meV_per_atom": 116}, "structure": {"cell": {"a": 6.407, "b": 6.629, "c": 8.955, "beta": 109.1}, "sites": [["Ba", "2e", 0.1123, 0.25, 0.3938], ["Ba", "2e", 0.7486, 0.25, 0.974], ["Ga", "2e", 0.3002, 0.25, 0.0958], ["Ga", "2e", 0.708, 0.25, 0.5881], ["Ga", "4f", 0.4257, 0.5325, 0.689], ["Al", "2e", 0.1714, 0.25, 0.7802]], "relaxed_in": "r²SCAN", "before_relaxation": {"source": "a calculated one from the Alexandria database", "space_group": "P2_1/m", "cell": {"a": 6.455, "b": 6.642, "c": 9.054, "beta": 108.08}, "sites": [["Ba", "2e", 0.1102, 0.25, 0.3957], ["Ba", "2e", 0.7463, 0.25, 0.9737], ["Ga", "2e", 0.2951, 0.25, 0.0956], ["Ga", "2e", 0.7043, 0.25, 0.5893], ["Ga", "4f", 0.4239, 0.5311, 0.6902], ["Al", "2e", 0.1656, 0.25, 0.7813]]}}, "notes_on_the_results": {"notes": ["No moments survive from a start with parallel spins."]}, "run_times": {"relaxation_and_ground_state": ["The learned potential PET-MAD, first guess at the structure, which DFT may not use (14 atoms): 10 s on 4 vCPUs (Intel Xeon).", "r²SCAN single point, 2 runs (14 atoms): 16 s (96 k-points, light settings) and 19 s (24 k-points, spin-polarised) on 4 vCPUs (Intel Xeon).", "r²SCAN single point, 2 runs (14 atoms): 9 s (96 k-points, spin-polarised, light settings) and 16 s (240 k-points) on 16 vCPUs.", "r²SCAN relaxation (14 atoms, 120 k-points, 7 steps): 13 s on 16 vCPUs (AMD EPYC).", "r²SCAN single point with band energies (14 atoms, 150 k-points, bands at 176 k-points): 26 s on 16 vCPUs (Intel Xeon).", "Together these used 20 vCPU-minutes."]}}